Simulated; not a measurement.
{"formula": "HfZrCSe", "space_group": "P6_3mc", "property": "electric field gradients and quadrupole couplings", "method": {"name": "r²SCAN", "program": "dft", "known_error": "In our tests on 74 crystals, 83 quadrupole couplings of various elements lay typically 10% from the measured ones, and within 25% four times in five, though small ones can be far off."}, "notes": ["The gradients are for atoms at rest. Vzz is the tensor's principal value of largest size. A coupling is the size of eQVzz/h, for the isotope's tabulated quadrupole moment Q (Stone, IAEA, INDC(NDS)-0833, 2021).", "Spin–orbit coupling is left out, which can move the gradients at and beside Hf. In our tests it moved some heavy elements' by next to nothing, and Bi's in Bi₂Se₃ by over half."], "caution": "Some of these results are doubtful; see the notes after them.", "structure": {"cell": {"a": 3.459, "c": 12.493}, "sites": [["Hf", "2b", "1/3", "2/3", 0], ["Zr", "2b", "1/3", "2/3", 0.3099], ["C", "2a", 0, 0, 0.4089], ["Se", "2b", "1/3", "2/3", 0.653]], "relaxed_in": "r²SCAN", "starting_structure": "a calculated one from the Open Quantum Materials Database"}, "values": {"sites": {"Hf": {"Vzz_1e21_V_per_m2": 5.6, "asymmetry": 0.0, "Vzz_axis": "along c", "isotope": "177Hf", "quadrupole_coupling_size_MHz": 456, "highest_NQR_line_MHz": 97.8}, "Zr": {"Vzz_1e21_V_per_m2": 1.69, "asymmetry": 0.0, "isotope": "91Zr", "quadrupole_coupling_size_MHz": 7.18, "highest_NQR_line_MHz": 2.16}, "C": {"Vzz_1e21_V_per_m2": 0.28, "asymmetry": 0.0}, "Se": {"Vzz_1e21_V_per_m2": 7.98, "asymmetry": 0.0}}}, "ground_state": {"method": "r²SCAN", "program": "dft", "energy_above_hull_meV_per_atom": 0, "magnetic_order": "none"}, "notes_on_the_results": {"notes": ["At Zr, C and Se, a coarser mesh of k-points may change the gradient by up to a quarter, or by 0.04 × 10²¹ V/m² where it is small."]}, "run_times": {"this_property": ["r²SCAN single point with electric field gradients (8 atoms, 4,032 k-points): 20 s on 16 vCPUs (AMD EPYC).", "r²SCAN single point with electric field gradients (8 atoms, 1,620 k-points): 32 s on 4 vCPUs (AMD EPYC).", "Together these used 7.5 vCPU-minutes."]}}